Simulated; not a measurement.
{"formula": "Y5Sn3", "space_group": "P6_3/mcm", "property": "optical response and colour of a metal", "method": {"name": "r²SCAN", "program": "dft", "known_error": "In our tests on 21 metals, its reflectance near 633 nm missed the measured one by 4 percentage points in the median, but by 19 to 28 in copper, TiN and AuAl₂, and in an earlier test by 38 in VN."}, "notes": ["The spectrum is that of independent particles, without local fields or spin–orbit coupling. The free electrons' damping isn't calculated, but taken as 0.1 eV. The transitions between bands are smeared by 0.1 eV, and their lifetimes, which would smooth peaks and dips, are left out.", "A reflectance is a flat surface's at normal incidence, and the colour is that of its mirror reflection in daylight. They and ε are means over polarisations. The film is free-standing and has that mean ε, and the sunlight is AM1.5G. The sphere is far smaller than the wavelength, and a value for a range is a mean over photon energy.", "These are the figures of the magnetic order that is given, and can change much with that order. The plasma energy and colour can be far off if the moments are false.", "The lowest plasmon is taken as the first energy at which ε₁ rises through zero with an ε₂ under 2, or under 5 if that zero is sharp. The strongest peak of energy loss can lie far higher. Over 8 eV ε₁ often grazes zero, so the plasmon can be many eV wide, and another zero could have counted. Its energy hasn't been tested against measurement."], "caution": "The crystal's structure or ground state is in some doubt; see the notes after the results.", "structure": {"cell": {"a": 8.956, "c": 6.595}, "sites": [["Y", "4d", "1/3", "2/3", 0], ["Y", "6g", 0.24, 0, 0.25], ["Sn", "6g", 0.6059, 0, 0.25]], "relaxed_in": "r²SCAN", "starting_structure": "a measured one from the Crystallography Open Database"}, "values": {"unscreened_plasma_energy_of_free_electrons_eV": 1.66, "polarisation_of_plasmon_and_onset": "none, as they are those of the mean ε", "lowest_plasmon_eV": 13.58, "interband_onset_eV": null, "reflectance_percent": {"450 nm": 45, "550 nm": 48, "633 nm": 50, "650 nm": 50}, "permittivity_at_633_nm": {"ε1": 4.4, "ε2": 19}, "interband_ε2": {"0.5 eV": 22, "0.75 eV": 18, "1 eV": 17, "1.25 eV": 17, "1.5 eV": 21, "2 eV": 19, "3 eV": 11, "5 eV": 9.4}, "colour_CIELAB": {"L*": 75, "a*": 0, "b*": 3, "C*": 3}, "sunlight_absorbed_by_an_opaque_piece_percent": 52, "daylight_through_a_10_nm_film_percent": 27, "width_of_hyperbolic_range_eV": 0.0, "absorption_of_a_small_sphere_in_water_um2_per_um3": {"400 to 700 nm": 17, "700 to 1350 nm": 4.5}, "mean_interband_ε2_from_800_to_2500_nm": 19}, "ground_state": {"method": "r²SCAN", "program": "dft", "energy_above_hull_meV_per_atom": 0, "magnetic_order": "ferromagnetic", "kind_of_order_is_decided_in_this_method": false}, "notes_on_the_results": {"notes": ["The free electrons' plasma energy is 1.66 eV (1.6 across c and 1.7 along c). The mean ε₁ first rises through zero at 0.39 eV, but with an ε₂ of 31 that is too damped to count as a plasmon. The lowest zero that is sharp, or has little loss, is the plasmon at 13.58 eV.", "Up to 8 eV, the mean ε₂ of the transitions between bands has local peaks of 21 at 1.6 eV and 10 at 4.7 eV. It is already over 1 at 0.3 eV, the lowest energy that is looked at, so no onset is given. A clear window, in which it stays under 1 just above the plasmon, is looked for only where the plasmon lies under 5 eV.", "The absorption of a small sphere of it in water has no strong, clear peak between 0.5 and 5 eV, but rises to 50 μm² per μm³ by 5 eV. The sphere's plasmon needs ε₁ near −3.5 and a small ε₂.", "From 3.02 eV to 3.71 eV, ε₁ is negative for one polarisation and positive for another, and that is the widest of several such stretches. But to count as hyperbolic it has to be larger in size than ε₂ in both, and no such range is 0.05 eV wide. Within that stretch it comes nearest at 3.32 eV, where ε is 2.6 + 7.5i across c and −3.1 + 9.9i along c.", "The remaining notes are on the crystal's structure and ground state.", "The magnetic order is undecided, since the lowest states are too close to rank with confidence. DFT often gives a metal weak moments that the real one lacks, so this one's may not be real."]}, "run_times": {"this_property": ["r²SCAN single point with independent-particle optics (16 atoms, 288 k-points, 174 empty bands, spin-polarised): 53 min on 16 vCPUs (AMD EPYC)."]}}